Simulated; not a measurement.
{"formula": "Ag4P2S7", "space_group": "C2/c", "property": "point defect", "of": {"defect": "interstitial Li"}, "method": {"name": "DD-RSH-CAM supercell at one k-point, with the atoms held where r²SCAN left them after a search in PBEsol, and corrected for its size", "program": "VASP 6.6.1, with our DFT code for the band gap and the permittivities, and pydefect 0.10.1 for the correction"}, "notes": ["Charges from +1 to −1 were calculated, in a supercell of 78 atoms whose images lie 10.9 Å apart. There, at one mean-value k-point, away from Γ, VASP relaxed seven defect structures with PBEsol, and then, with r²SCAN, the best at each charge that the defect held. A relaxation stops, often at its first step in the second functional, once it is predicted to gain under 4 meV more in the first or 8 meV in the second, and that gain is counted. One that runs out of steps may have up to 50 meV left. The size correction (after Kumagai and Oba) uses a static permittivity of 8.6 to 11.7 by axis.", "Only its likeliest places were calculated, so a lower one may have been missed. Only the nearest neighbours are listed, so longer bonds may be left out.", "The remaining notes are on the crystal's structure and ground state.", "r²SCAN puts Cu's and Ag's filled d levels too high, so such a compound's gap is typically 0.6 to 1.1 eV too narrow, and can close."], "caution": "Some of these results are doubtful; see the notes after them.", "values": {"host_band_gap_eV": 3.4, "stable_charges": [1], "further_charges_may_be_stable": true, "transition_levels": []}, "structure": {"cell": {"a": 10.881, "b": 6.547, "c": 16.333, "beta": 106.73}, "sites": [["Ag", "8f", 0.0394, 0.2153, 0.0538], ["Ag", "8f", 0.2421, 0.2084, 0.662], ["P", "8f", 0.1088, 0.1779, 0.8567], ["S", "4e", 0, -0.0024, 0.25], ["S", "8f", 0.0047, 0.3654, 0.5993], ["S", "8f", 0.1731, 0.064, 0.4359], ["S", "8f", 0.2439, 0.1786, 0.1766]], "relaxed_in": "r²SCAN", "starting_structure": "a measured one from the Crystallography Open Database"}, "ground_state": {"method": "r²SCAN", "program": "our DFT code", "energy_above_hull_meV_per_atom": 0, "magnetic_order": "none"}, "notes_on_the_results": {"notes": ["VASP then ran DD-RSH-CAM on two of the defect's structures and on the perfect cell, with the atoms held. Those are the states that were stable in r²SCAN or might become so, and the hybrid hasn't tested any other charge. The valence-band top is the perfect cell's highest level, moved by r²SCAN's step from its k-point to the true top, and the gap of 3.4 eV is DD-RSH-CAM's by our DFT code. DD-RSH-CAM's share of exact exchange falls from 100% at short range to 16% at long range, which is the inverse of the crystal's electronic permittivity, and is half way between at 0.4 Å.", "The study in r²SCAN has these doubts. A charge more negative than 0 would be unusual for this defect, and isn't counted. Whether a charge more negative than +1 is stable isn't known, since that turns on an energy that this method can't give. The hybrid ran only on its structures, so a level beside a charge of −1 isn't settled here either.", "As the Fermi level rises through the gap, the defect's charge seems to go from +1 to −1. (+1/−1) isn't settled: at a charge of 0, the search for a trapped electron found only one that has at most a quarter of its orbital on any one atom, and whose depth this method can't give. Such a carrier can still be a small polaron that one atom shares with its neighbours. By r²SCAN or r²SCAN+rVV10, with the self-interaction taken out, most that we examined had over two thirds of their orbital on seven atoms. Whatever that state's energy, the charges +1 and −1 cross 2.65 eV above the valence-band top and 0.75 eV below the conduction-band bottom, so the donor level is at least that deep. The charge of −1 may not be stable at all, since the state at a charge of 0 may lie lower.", "Counting from the valence-band top, the study from r²SCAN's energies, in HSE06's gap of 2.9 eV, has (+1/−1) unsettled at 2.16 eV. Not all of that study's levels are settled.", "At a charge of +1, it has 4 S at 2.35 to 2.59 Å, 1 Ag at 2.73 Å and 1 P at 2.83 Å. At a charge of −1, it has 3 S at 2.45 to 2.89 Å and 1 P at 2.88 Å.", "At a charge of −1 the defect has more electrons than its kind usually holds. The extra electrons may be trapped on the host's atoms beside it, and no run shows whether they would be lower if trapped far away."], "on_the_method": {"known_error": "This sort of defect wasn't checked systematically, but donors' levels deeper than 0.1 eV were 0.4 eV from measured ones on average, and anion vacancies' 0.2 eV."}}, "run_times": {"this_property": ["Our DFT code, r²SCAN DFPT permittivity and Born charges with their ground state (26 atoms, 32 k-points, further k-points of its own for the field's response): 53 s on 16 vCPUs (AMD EPYC).", "Our DFT code, RPA@r²SCAN dielectric matrix at one q-point with its ground state (26 atoms, 3 k-points, 2,324 empty bands, 100 eV screening cutoff): 3.2 min on 16 vCPUs (AMD EPYC).", "Our DFT code, DD-RSH-CAM single point (26 atoms, 15 k-points): 3.1 min on 16 vCPUs (AMD EPYC).", "Our DFT code, DD-RSH-CAM's screened stand-in single point with band energies (26 atoms, 15 k-points, bands at 2 k-points): 4.2 min on 16 vCPUs (AMD EPYC).", "Our DFT code, r²SCAN single point (26 atoms, 15 k-points): 15 s on 4 vCPUs (AMD EPYC).", "Our DFT code, HSE06 single point with band energies (26 atoms, 15 k-points, bands at 2 k-points): 4.5 min on 16 vCPUs (AMD EPYC).", "Our DFT code, r²SCAN single point with band energies (26 atoms, 36 k-points, bands at 4 k-points): 11 s on 16 vCPUs (AMD EPYC).", "Our DFT code, r²SCAN DFPT Γ-point phonons, permittivity and Born charges with their ground state (26 atoms, 32 k-points, further k-points of its own for the field's response): 2.5 min on 16 vCPUs (AMD EPYC).", "pydefect, finite-size charge corrections, 17 runs: 2 to 4 s each on 4 vCPUs, summing to 44 s.", "Its runs, timed or not, include those on the perfect crystal, and the semilocal search for the defect's structures."]}}